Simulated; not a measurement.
{"step": "SiH3CH3* → CH3* + SiH3*", "covered_by": "N(CH3)2*, 5 in the cell, or 4.0 a nm²", "face": "tetragonal MoSi₂(112)", "about": "Part of a network of reactions for the thermal atomic layer deposition of MoSi2 on itself. The slab was cut from the crystal at rev-vdW-DF2's lattice (a = 3.215, c = 7.867 Å), and is 8.3 Å thick, with its lowest 57% of atoms held and Si outermost. In rev-vdW-DF2 it had the lowest surface energy of 19 endings of 9 low-index faces that aren't polar, each in its smallest cell, at chemical potentials midway between those of the film's equilibria with its two neighbouring solids. In rev-vdW-DF2's tests of this slab with Cl, CO and an adatom, a finer k-mesh than the energies' moved an energy of adsorption by up to 0.02 eV (1.8%), a wider cell (where the site was the same) by 0.03 eV (2.3%), and more held layers by 0.09 eV (7.4%), where the percentages are of those energies' mean size. Its outer atoms shift off their symmetric places, in patterns that lie within 0.02 eV a cell of one another. The film is taken to be this form of the crystal, though it may grow in another, or be amorphous.", "method": "Plane-wave PAW DFT in our DFT code. rev-vdW-DF2 made the structures and vibrations, from starts that learned potentials proposed, and r²SCAN+rVV10, optB88-vdW and RPBE are single points on those structures. optB88-vdW is close kin to rev-vdW-DF2, so their agreement shows little. RPBE has no dispersion, so it binds large fragments too weakly, to the slab and to each other. A star marks what is adsorbed. Energies are electronic, with no zero-point energy unless they say so. PET-MAD ran with D3 dispersion. The slab is Mo24Si60, with its lowest 48 atoms held, in a cell of 1.24 nm² by 27.5 Å, with a dipole correction. Its k-mesh is 2×2 shifted for structures and 3×3 for energies, which are extrapolated from a Gaussian smearing of 0.2 eV. Each energy had a search for lower electronic states. rev-vdW-DF2's also tested for a magnet, and the other methods have spin only where it found one. In a bond or a structure the slab's atoms are marked (s) and the layer's (l), and z is from the slab's highest atom under the layer alone. Atoms count as bonded within 1.22 times the sum of their covalent radii plus 0.1 Å, and hollows of different stacking aren't told apart. Wavenumbers are with the slab held still, so by the reduced mass the stretch of a bond to one of its atoms is too low, by up to about half where that atom is much the lighter. The layer is held still too, so the stretch of a heavy atom's bond to one of its light atoms can be several times too low. The layer's copies are spectators, and whatever the equation names is added to them. Every structure has that same count, which stay whole on the slab but are arranged anew, and its energy is taken against the layer alone, as its own search arranged it, which needn't be the lowest way. What is added can squeeze the spectators into the rest of a small cell, which can cost more than on a wide face at this coverage. Only a metal atom that is added, bare or in a complex, may bond to spectators, and not if one of its ligands is their like. Any other bond to one counts as another species, and so as another step. Whether such a layer would form, or last at a process's temperature, isn't tested here. Each reactant and product is at its lowest found, in a cell of its own with the whole layer. But SiH3CH3* was sought by landing the free molecule, so a lower form may lie behind a barrier. A path may pass through such a form, and the values still count from the given one.", "the_layer_alone_in_rev-vdW-DF2": {"copies_by_their_bonds": {"N to 1 Si": 5}}, "search": "The learned potential PET-MAD began 18 scans and 40 guesses with the bonds half made, tried tops in 112 further arrangements of the spectators, and refined the lowest. A further search put DFT's top on the clean face among the spectators. DFT tried only the lowest few paths, and a lower one may exist. Moves between sites, of the spectators too, are taken to be faster than the step.", "known_errors": ["Against 15 barriers of small molecules on Ru, Rh, Ir and NiAl, derived from measurements (three are those of functionals that match molecular beams, one of them RPBE), the mean absolute error was 0.41 eV (46% of the mean size) in rev-vdW-DF2, 0.50 (55%) in r²SCAN+rVV10, 0.35 (39%) in optB88-vdW and 0.16 (18%) in RPBE. On average rev-vdW-DF2 put the 7 from the gas 0.56 eV (77%) too low, the 5 splittings on the surface 0.29 eV (31%) too low and the 3 recombinations 0.28 eV (22%) too high. In rev-vdW-DF2, 29 differences between them of over 0.2 eV (0.87 on average) were 58% off, and 86% had the right sign. So rev-vdW-DF2 missed our pass mark (0.2 eV and 25%, with differences under 50% off and 85% right in sign). RPBE met it. Trends between faces are barely tested. No measured case had a halogen, a precursor or a large ligand, or was on Mo or a silicide.", "That check is of clean faces. Among spectators only two values were checked, water's binding among O on Ru and CO's barrier to burning among O on Rh (with 0.44 of a layer, against the measured 0.5), and the mean absolute error was 0.18 eV (20% of the mean size) in rev-vdW-DF2, 0.33 (37%) in r²SCAN+rVV10, 0.18 (21%) in optB88-vdW and 0.27 (30%) in RPBE. These are too few for a pass.", "A lower arrangement may exist. A fragment that is no step's reactant has seldom had such a start.", "Of 161 random states and tops on covered faces, a search twice as long from another seed found one lower by over 0.1 eV for 29 (18%), by 1.12 eV at most, and only a higher one for 25. It found one for 1 of the 2 that had none.", "In 14 random cases with no spin in the narrower cells, VASP's r²SCAN+rVV10 gave the saddles' heights over their two ends within 0.008 eV of this program's on average (1.0% of their mean size), and 0.04 eV at worst."], "outcome": "The top is a saddle that was converged on DFT's forces, with a negative curvature along its mode. DFT relaxations from its two sides gave the structures before and after it. Those could stop at 0.05 eV/Å, so either may be a shelf and no true minimum.", "top_above_the_reactants_eV": {"covered": {"rev-vdW-DF2": 1.91, "r²SCAN+rVV10": 1.95, "optB88-vdW": 1.92, "RPBE": 2.24, "range": "0.33 eV, 16% of their mean size (0.04 eV without RPBE)"}, "clean": {"rev-vdW-DF2": 1.24, "r²SCAN+rVV10": 1.25, "optB88-vdW": 1.35, "RPBE": 1.48}}, "top_above_the_free_molecule_eV": {"covered": {"rev-vdW-DF2": 1.62, "r²SCAN+rVV10": 1.65, "optB88-vdW": 1.52, "RPBE": 2.44, "range": "0.92 eV, 51% of their mean size (0.13 eV without RPBE)", "signs": "agree"}, "clean": {"rev-vdW-DF2": 0.93, "r²SCAN+rVV10": 0.93, "optB88-vdW": 0.97, "RPBE": 1.62}}, "top_above_the_products_eV": {"covered": {"rev-vdW-DF2": 2.1, "r²SCAN+rVV10": 2.25, "optB88-vdW": 2.12, "RPBE": 1.65, "range": "0.60 eV, 30% of their mean size (0.15 eV without RPBE)"}, "clean": {"rev-vdW-DF2": 2.34, "r²SCAN+rVV10": 2.49, "optB88-vdW": 2.43, "RPBE": 2.56}}, "reaction_energy_eV": {"covered": {"rev-vdW-DF2": -0.19, "r²SCAN+rVV10": -0.3, "optB88-vdW": -0.2, "RPBE": 0.59, "range": "0.89 eV, 278% of their mean size (0.11 eV without RPBE)", "signs": "differ, but only by RPBE's"}, "clean": {"rev-vdW-DF2": -1.09, "r²SCAN+rVV10": -1.25, "optB88-vdW": -1.08, "RPBE": -1.08}}, "rates": {"about": "By transition-state theory, at kT/h over the highest in free energy of the top and the two sides, with no tunnelling, diffusion or count of equivalent paths. Where two fragments meet, a constant is per site, and is to be multiplied by both coverages. The adsorbate's atoms vibrate harmonically on a rigid slab, with imaginary modes and those under 50 cm⁻¹ raised to that, which understates the entropy of what is loosely bound. They leave out the layer's own vibrations and the entropy of its arrangements.", "°C": [200, 300, 400], "forward": {"rev-vdW-DF2_zero_point_change_to_the_top_eV": -0.11, "rev-vdW-DF2_prefactor_over_the_top_at_300_°C_per_s": "4.6e+12", "log10_rate_constant_per_s": {"rev-vdW-DF2": [-6.6, -3.2, -0.8], "r²SCAN+rVV10": [-7.1, -3.6, -1.1], "optB88-vdW": [-6.8, -3.3, -0.9], "RPBE": [-10.2, -6.1, -3.3], "range": [3.6, 2.9, 2.5], "range_without_RPBE": [0.5, 0.4, 0.3]}}, "backward": {"rev-vdW-DF2_zero_point_change_to_the_top_eV": -0.1, "rev-vdW-DF2_prefactor_over_the_top_at_300_°C_per_s": "2.5e+14", "log10_rate_constant_per_s": {"rev-vdW-DF2": [-7.0, -3.2, -0.5], "r²SCAN+rVV10": [-8.7, -4.5, -1.6], "optB88-vdW": [-7.3, -3.4, -0.7], "RPBE": [-2.3, 0.7, 2.9], "range": [6.4, 5.2, 4.5], "range_without_RPBE": [1.7, 1.3, 1.1]}}, "from_the_gas": {"about": "Of an ideal gas that is trapped at every collision, and then either leaves or takes this step, on 15 sites a nm². It assumes a free way to where the path begins, which may be a ready hole in the layer, so the real chance may be orders of magnitude lower.", "collisions_per_site_and_s_at_10_Pa": [12000.0, 11000.0, 10000.0], "log10_chance_per_collision_if_the_way_in_is_free": {"rev-vdW-DF2": [-19.1, -16.0, -13.8], "r²SCAN+rVV10": [-19.4, -16.2, -14.0], "optB88-vdW": [-18.1, -15.1, -13.0], "RPBE": [-27.9, -23.2, -19.9], "range": [9.8, 8.1, 6.9], "range_without_RPBE": [1.3, 1.1, 1.0]}}}, "in_rev-vdW-DF2": {"apart": {"SiH3CH3*": "it lies clear of the slab", "CH3*": "C to 1 Si", "SiH3*": "Si to 1 Si"}, "along_the_path": {"before": {"eV_against_the_top_on_the_structures_mesh": -1.79, "parting_C1–Si5_Å": 1.88, "bonded": "it lies clear of the slab"}, "top": {"eV_against_the_top_on_the_structures_mesh": 0.0, "parting_C1–Si5_Å": 2.65, "bonded": "C to 1 Si"}, "after": {"eV_against_the_top_on_the_structures_mesh": -0.24, "parting_C1–Si5_Å": 3.68, "bonded": "C to 1 Si"}}, "at_the_top": {"bonds_to_the_slab_Å": {"C1–Si(s)": [2.04]}, "own_bonds_Å": {"C1–H2": 1.09, "C1–H3": 1.1, "C1–H4": 1.09, "Si5–H6": 1.5, "Si5–H7": 1.5, "Si5–H8": 1.5}, "bader_charge_e": -0.37, "bader_charges_e": {"C1": -0.58, "H2": 0.04, "H3": 0.04, "H4": 0.03, "Si5": 2.05, "H6": -0.65, "H7": -0.65, "H8": -0.65}, "work_function_eV": {"the_layer_alone": 3.76, "with_it": 3.78}, "moment_of_the_cell_μB": 0.43, "wavenumbers_cm-1": "405i 44 49 114 130 159 187 221 228 263 670 825 837 875 899 904 1356 1359 2098 2150 2153 2954 3086 3104", "to_the_nearest_spectators_Å": ["H2–H(l) 2.17", "H3–H(l) 2.19", "H4–H(l) 2.28"], "structure_Å": "C1 0.00 0.00 1.93; H2 -0.87 -0.63 2.12; H3 -0.20 1.08 2.00; H4 0.93 -0.32 2.41; Si5 -0.58 0.27 4.50; H6 0.18 1.50 4.90; H7 -0.06 -0.92 5.23; H8 -2.04 0.46 4.76; Si(s) 0.24 -0.24 -0.08; H(l) -1.97 -2.22 3.12; H(l) 1.62 2.29 2.01; H(l) 1.80 -2.38 1.94"}}, "notes": ["The two faces' tops are bound in unlike ways, so their difference includes a change of path.", "In RPBE the reactant lies above the free molecule at this structure, so barriers and rates from that state mean little there."], "doubts": ["Some of these results are doubtful; see the notes after them."], "notes_on_the_results": {"doubts": ["In rev-vdW-DF2 1 of 4 starts of SiH3* didn't stay as they were. The lowest of those became SiH2* + H*, 1.00 eV below the given state, which may be short-lived.", "The clean face's top moves distant atoms of the slab by up to 0.45 Å, so its energy may include a change of the face itself.", "Past the top one product has yet to bond to the surface. DFT didn't follow the rest of the way, so the barrier may be too low."]}, "run_times": ["a search for a fragment's layers with the learned potential PET-MAD (165 atoms): 3,953 s on 16 vCPUs (AMD EPYC).", "anneals by molecular dynamics, and relaxations with a learned potential, and not DFT (129 atoms): 100 s on one shared H100.", "relaxations with a learned potential, and not DFT (129 atoms): 2 s on one shared H100.", "rev-vdW-DF2 relaxation of a slab in our DFT code, 5 runs (129 atoms): 160 to 350 s each on 16 vCPUs (AMD EPYC, Intel Xeon).", "rev-vdW-DF2 single point on a slab in our DFT code, with a search for lower electronic states, 4 runs (129 to 137 atoms): 46 to 996 s each on 16 vCPUs (AMD EPYC, Intel Xeon).", "a search for a fragment's poses with the learned potential PET-MAD (92 atoms): 334 s on 16 vCPUs (AMD EPYC).", "a search for a step's saddles with the learned potential PET-MAD, 3 runs (92 to 137 atoms): 2,332 to 6,802 s each on 16 vCPUs (AMD EPYC, Intel Xeon).", "a search for a fragment's poses among spectators with the learned potential PET-MAD (137 atoms): 963 s on 16 vCPUs (AMD EPYC).", "rev-vdW-DF2 search for a saddle and its ends in our DFT code, with the learned potential PET-MAD choosing the steps, 5 runs (137 atoms): 1,019 to 7,486 s each on 16 vCPUs (AMD EPYC, Intel Xeon).", "r²SCAN+rVV10 single point on a slab in our DFT code, with a search for lower electronic states (129 atoms): 141 s on 16 vCPUs (AMD EPYC).", "optB88-vdW single point on a slab in our DFT code, with a search for lower electronic states (129 atoms): 152 s on 16 vCPUs (Intel Xeon).", "RPBE single point on a slab in our DFT code, with a search for lower electronic states (129 atoms): 55 s on 16 vCPUs (AMD EPYC).", "rev-vdW-DF2 relaxation of a held top in our DFT code, with the learned potential PET-MAD choosing the steps, 2 runs (137 atoms): 186 s each on 16 vCPUs (AMD EPYC, Intel Xeon).", "r²SCAN+rVV10 single point on a slab in our DFT code, with a search for lower electronic states, 2 runs (137 atoms): 211 to 237 s each on 32 vCPUs (AMD EPYC).", "optB88-vdW single point on a slab in our DFT code, with a search for lower electronic states, 2 runs (137 atoms): 184 to 203 s each on 32 vCPUs (AMD EPYC).", "RPBE single point on a slab in our DFT code, with a search for lower electronic states, 2 runs (137 atoms): 103 to 380 s each on 32 vCPUs (AMD EPYC, Intel Xeon).", "rev-vdW-DF2 force constants of an adsorbate by finite differences in our DFT code, 4 runs (137 atoms): 431 to 1,024 s each on 16 vCPUs (AMD EPYC, Intel Xeon).", "rev-vdW-DF2 single point on a slab in our DFT code, with a search for lower electronic states (137 atoms): 146 s on 32 vCPUs (AMD EPYC)."]}